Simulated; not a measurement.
{"formula": "Rb3H3P2O8", "space_group": "C2/m", "property": "orbital make-up of the electronic states", "method": {"name": "r²SCAN, with Löwdin's projections of the states", "program": "our DFT code", "known_error": "In our tests on 61 crystals, our DFT code and VASP agreed within 0.05 eV on a centre and 1 point on a share nine times in ten, but another choice of orbitals often changes a share by 10 to 60% of itself, and typically moves a centre by 0.1 eV, or by 0.3 for an early metal's d and 0.7 for a metal's p."}, "notes": ["Our DFT code projects the states on free atoms' orbitals, made orthogonal by Löwdin's method, and our own script averages over energy, so counts and shares are approximate.", "A shell's centre is the mean energy of the middle 80% of its filled states, over all its element's atoms, and its marks are the means around their 10% and 90% points. Its count includes its share of the bonds, so a formally empty shell has one too.", "What a shell has below the lowest energy that is counted, as in the 2s bands of N, O and F, is left out, so its count can be short.", "Energies are from the valence-band top, and states are counted down to −12 eV, or −17 for Rb 4p. A shell may have gaps between its marks, so its centre is a mean and needn't be a level. Weight in a distant band can pull a mark far out, and the centre too.", "The shares of the highest filled and the lowest empty state are means over any states that are degenerate with them. Those within 0.3 eV can differ, since a flatter band nearby can outweigh that state.", "These states are calculated without spin–orbit coupling, which would split Rb 4p.", "The remaining notes are on the crystal's structure and ground state.", "The gap in r²SCAN is typically 20 to 30% too narrow, by our tests."], "caution": "Some of these results are doubtful; see the notes after them.", "values": {"filled_shells": {"Rb 4p": {"electrons_per_atom": 6.0, "centre_eV": -8.42, "lower_mark_eV": -8.8, "upper_mark_eV": -8.0}, "H 1s": {"electrons_per_atom": 0.4, "centre_eV": -7.26, "lower_mark_eV": -9.0, "upper_mark_eV": -4.1}, "P 3p": {"electrons_per_atom": 1.1, "centre_eV": -4.65, "lower_mark_eV": -7.3, "upper_mark_eV": -2.3}, "O 2p": {"electrons_per_atom": 5.1, "centre_eV": -2.38, "lower_mark_eV": -6.5, "upper_mark_eV": -0.2}}, "shares_within_0.3_eV_of_the_valence_band_top_percent": {"O 2p": 98, "the rest": 2}, "shares_within_0.3_eV_of_the_conduction_band_bottom_percent": {"H 1s": 2, "O 2p": 2, "the rest": 96}, "shares_of_the_highest_filled_state_percent": {"O 2p": 98, "the rest": 2}, "shares_of_the_lowest_empty_state_percent": {"H 1s": 2, "the rest": 97}}, "structure": {"cell": {"a": 10.696, "b": 6.048, "c": 7.448, "beta": 108.81}, "sites": [["Rb", "2a", 0, 0, 0], ["Rb", "4i", 0.2361, 0, 0.6398], ["H", "2b", 0, 0.5, 0], ["H", "4h", 0, 0.2888, 0.5], ["P", "4i", 0.4022, 0, 0.2383], ["O", "4i", 0.2683, 0, 0.2642], ["O", "4i", 0.3952, 0, 0.0273], ["O", "8j", 0.0155, 0.291, 0.668]], "relaxed_in": "r²SCAN", "starting_structure": "a calculated one from the Open Quantum Materials Database"}, "ground_state": {"method": "r²SCAN", "program": "our DFT code", "energy_above_hull_meV_per_atom": 0, "magnetic_order": "none"}, "notes_on_the_results": {"notes": ["The highest energy at which Rb 4p holds most of the states is −7.99 eV, with no empty range between that and the next filled states.", "The rest of the states lies in shells that aren't named, such as most elements' outer s, or in no orbital, as between the atoms. At the conduction-band bottom it is so large that the named shells are a poor description. Most metals' empty p shells aren't projected on, so their neighbours' counts and shares take in part of that weight."]}, "run_times": {"this_property": ["Our DFT code, r²SCAN single point with density of states (16 atoms, 100 k-points, 968-point k-mesh for the density of states): 44 s on 16 vCPUs (Intel Xeon)."]}}